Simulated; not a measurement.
{"material": "amorphous SiO₂/largely crystalline HfO₂ with an oxide layer of 75% Al and 25% La", "family": "dipole layers between amorphous silica and largely crystalline hafnia", "design": {"dopant": "Al", "codopant": "La", "share": 25}, "added_cations_1e14_per_cm2": {"Al": 5.44, "La": 1.81}, "method": "Learned potentials made this structure. NEP89 quenched the two films, and PET-MAD relaxed them, and then, with every mass set to 25 u, melted the middle of the stack at 5000 K, held it at 3200 K for 4.5 ps, cooled it to 1400 K in 9 ps and then to 100 K, and relaxed it. r²SCAN at 500 eV (PAW, Γ point, dipole correction) then relaxed it for up to 12 steps, towards 0.12 eV/Å. Atoms tagged 0 stayed where the potentials put them, and those tagged 2 moved as one body. The undoped stacks' and crystalline oxides' values were calculated beforehand in the DFT code, with the same PAW files. A threshold shift is the vacuum step of a blank, which is the same stack with a layer of HfO₂, less this stack's.", "check_against_measurements": "This method missed its check: for six elements, differences between mean shifts were 0.32 V off, where 0.25 was allowed and predicting no change gives 0.44. That supports a large change's direction, and not its size. The other quantities are unchecked. Measured with Al alone, in other stacks: +40 mV for each 10¹⁴/cm² (Suarez-Segovia et al., IEEE Electron Device Letters), and +0.12 V for 0.56 nm of its oxide (Zheng et al., IEEE Transactions on Electron Devices, 2022).", "limits": "There is no silicon channel, gate metal or fixed charge, and the layer was put at the interface by hand. The potentials have no explicit long-range electrostatics. PET-MAD's energies favour large dipoles more than r²SCAN's do, so it probably exaggerates differences between layers. The slab's free faces can set its gap. The melt's height is fixed by an assumed volume for each oxide, which the added thickness mostly repeats.", "note": "This is one small glass. Its step scatters from glass to glass by 0.6 to 1.2 V, depending on the layer, so only the mean of many is a prediction. A state's shares are as the DFT code divides it among the atoms, and another division would give other shares.", "zero_of_the_shifts": "The blank only adds HfO₂ to HfO₂, which should shift nothing, yet its vacuum step lies 0.26 ± 0.05 V from that of the stack with no layer, for an unknown cause. So the zero of these shifts is unsure by about that much, and those from the blank were mostly more negative than the measured ones. This layer's mean shift is negative from the blank and positive from the stack with no layer, so the calculation doesn't show which way it moves a threshold.", "threshold_shift_of_all_cells_V": {"mean": -0.22, "standard_error": 0.081, "cells": 126, "mean_from_the_stack_with_no_layer": 0.052}, "r2SCAN": {"vacuum_step_hafnia_less_silica_eV": -2.022, "slab_gap_eV": 4.557, "highest_filled_state_shares": {"O": 0.96, "Si": 0.01, "Hf": 0.02, "La": 0.0, "Al": 0.0}, "lowest_empty_state_shares": {"O": 0.4, "Si": 0.0, "Hf": 0.6, "La": 0.0, "Al": 0.0}, "threshold_shift_V": 0.164, "largest_force_left_eV_per_angstrom": 0.094, "dopants": {"Al": {"effective_coordination_number": 4.06, "oxygen_bond_angstrom": 1.781, "share_of_its_oxygens_on_Si": 0.16, "share_of_its_oxygens_on_Hf": 0.63}, "La": {"effective_coordination_number": 4.34, "oxygen_bond_angstrom": 2.355, "share_of_its_oxygens_on_Si": 0.44, "share_of_its_oxygens_on_Hf": 0.22}}, "Si_O_Si_bridges": 44, "oxygens_on_one_Si": 8, "O_O_bonds": 0}, "structure_from_the_learned_potentials": {"cell_angstrom": [10.5, 10.5, 29.0], "elements": "O O Si O Si O O O O O Si Si O O O O O O O Si O O Si O O O O O Si O O O O Si O Si O Si O O Si O O O Si O O O Si O Si Si Si Si Si O O O O O O O O O Si Si Si Si O Si O Si Hf O O O Hf Hf O O O O O O Hf Hf O O O O O O O O O O O O O O O Hf Hf O O Hf Hf O O Hf Hf O O O Hf O O Hf Hf Hf O Hf O O O O O Hf O O Hf Hf O Hf O O O O Hf Hf O O Hf Hf O La Al O O O O O La Al O O Al O Al O O Al O Al", "tags": "00010011011110000011101100110101000001010110010010111111110011111000000011221221212122212111122122222211211112222122112211212112221121111212111211111111111111111111", "positions_angstrom": [[3.497, 2.172, 6.362], [4.709, 10.22, 8.689], [0.591, 2.062, 8.724], [7.374, 2.571, 9.444], [2.102, 1.363, 6.372], [1.678, 7.81, 5.264], [0.812, 2.168, 10.305], [2.765, 2.316, 15.091], [9.574, 1.588, 8.38], [8.404, 0.618, 10.711], [5.999, 3.396, 9.275], [10.407, 6.483, 12.024], [3.552, 6.076, 10.801], [1.025, 2.388, 5.707], [9.637, 4.157, 6.455], [4.038, 8.484, 5.916], [7.383, 0.137, 8.331], [5.687, 0.768, 6.522], [5.314, 8.408, 10.454], [2.908, 6.316, 12.306], [9.87, 6.059, 10.532], [10.448, 8.305, 8.997], [4.885, 5.257, 11.335], [5.195, 3.841, 10.627], [1.365, 6.654, 7.645], [8.922, 6.267, 8.076], [7.948, 7.806, 10.11], [2.577, 8.383, 9.795], [2.509, 8.99, 6.022], [9.028, 9.926, 12.897], [2.26, 10.498, 5.497], [6.428, 3.478, 14.388], [4.19, 7.248, 8.293], [8.236, 1.189, 9.199], [9.948, 6.637, 5.729], [6.011, 10.142, 7.663], [7.526, 5.428, 6.035], [4.162, 8.623, 9.328], [5.747, 3.474, 6.437], [5.367, 6.126, 16.212], [4.978, 2.168, 6.976], [9.484, 6.365, 13.321], [9.773, 1.924, 12.482], [4.911, 2.234, 8.62], [9.001, 5.64, 6.584], [6.734, 8.069, 12.651], [5.216, 6.1, 6.397], [1.629, 1.094, 7.921], [0.748, 1.632, 11.816], [0.963, 3.523, 8.084], [6.633, 7.652, 11.101], [9.284, 7.127, 9.415], [5.98, 1.953, 14.059], [3.111, 1.554, 13.702], [0.04, 9.412, 12.548], [3.049, 7.7, 13.163], [6.258, 6.057, 11.158], [2.009, 2.164, 12.645], [6.573, 4.87, 8.49], [2.074, 9.091, 7.575], [7.167, 1.3, 13.102], [4.226, 5.389, 12.914], [0.887, 0.011, 11.763], [3.056, 10.454, 13.849], [8.503, 0.883, 12.32], [6.244, 4.941, 6.883], [4.938, 7.596, 6.925], [1.471, 7.997, 8.57], [6.199, 8.6, 7.197], [1.042, 6.544, 6.046], [1.518, 5.007, 5.762], [0.704, 3.779, 6.482], [9.781, 9.296, 19.38], [4.679, 2.663, 19.231], [6.396, 6.486, 21.921], [9.896, 3.963, 21.731], [6.499, 3.588, 19.638], [8.145, 5.37, 22.213], [8.141, 9.25, 23.667], [8.123, 10.184, 20.063], [6.395, 3.961, 21.729], [8.209, 5.141, 20.083], [2.895, 6.485, 21.922], [6.561, 5.024, 18.181], [4.644, 5.371, 22.213], [1.144, 0.123, 22.199], [8.148, 6.811, 23.733], [8.637, 3.53, 16.111], [9.894, 1.242, 21.913], [2.397, 2.803, 17.745], [9.784, 7.332, 19.444], [8.28, 5.981, 16.343], [4.584, 5.173, 20.022], [4.642, 9.251, 23.67], [4.645, 6.81, 23.736], [1.239, 5.256, 19.998], [6.392, 9.214, 21.717], [4.643, 3.997, 23.682], [9.895, 6.488, 21.911], [4.643, 1.555, 23.727], [9.895, 9.217, 21.715], [6.396, 7.96, 23.303], [4.829, 6.29, 18.233], [4.722, 10.301, 20.168], [2.895, 9.211, 21.716], [6.343, 9.245, 19.513], [9.825, 3.576, 19.694], [1.203, 2.614, 19.914], [8.475, 0.494, 16.282], [1.144, 5.371, 22.212], [9.895, 7.958, 23.298], [1.146, 3.997, 23.684], [1.144, 1.554, 23.729], [4.408, 8.197, 18.658], [2.895, 7.96, 23.304], [2.894, 1.238, 21.911], [9.954, 5.015, 18.172], [2.673, 3.959, 16.189], [9.895, 2.704, 23.311], [6.394, 2.704, 23.309], [6.824, 2.538, 17.594], [1.234, 1.224, 18.392], [8.143, 3.997, 23.685], [8.173, 8.699, 17.963], [2.893, 3.961, 21.728], [6.056, 10.409, 17.843], [3.093, 0.316, 18.099], [4.643, 0.122, 22.197], [1.14, 6.81, 23.733], [6.394, 1.238, 21.915], [6.616, 4.317, 16.17], [2.89, 3.927, 19.541], [8.144, 1.555, 23.731], [3.042, 9.361, 19.527], [1.1, 10.372, 20.014], [2.6, 8.469, 15.879], [6.533, 7.251, 19.278], [1.143, 9.25, 23.669], [8.183, 6.499, 18.442], [8.144, 0.124, 22.198], [4.726, 3.526, 16.534], [8.14, 2.578, 19.935], [4.905, 1.615, 17.35], [2.894, 2.704, 23.307], [0.155, 8.07, 11.709], [5.3, 7.664, 14.408], [9.781, 4.854, 16.379], [0.379, 9.889, 17.643], [1.384, 5.804, 12.314], [0.192, 7.115, 16.894], [3.013, 5.307, 17.907], [4.602, 1.96, 13.187], [9.085, 7.86, 14.991], [7.322, 9.835, 16.74], [0.585, 9.042, 14.043], [0.883, 4.599, 15.767], [8.503, 2.025, 17.014], [1.78, 7.887, 18.753], [1.344, 8.442, 17.069], [6.952, 8.683, 15.492], [5.642, 1.137, 15.452], [0.687, 6.408, 18.678], [9.937, 2.131, 18.076], [2.32, 8.96, 14.25]]}, "structure_after_r2SCAN": {"cell_angstrom": [10.5, 10.5, 29.0], "elements": "O O Si O Si O O O O O Si Si O O O O O O O Si O O Si O O O O O Si O O O O Si O Si O Si O O Si O O O Si O O O Si O Si Si Si Si Si O O O O O O O O O Si Si Si Si O Si O Si Hf O O O Hf Hf O O O O O O Hf Hf O O O O O O O O O O O O O O O Hf Hf O O Hf Hf O O Hf Hf O O O Hf O O Hf Hf Hf O Hf O O O O O Hf O O Hf Hf O Hf O O O O Hf Hf O O Hf Hf O La Al O O O O O La Al O O Al O Al O O Al O Al", "tags": "00010011011110000011101100110101000001010110010010111111110011111000000011221221212122212111122122222211211112222122112211212112221121111212111211111111111111111111", "positions_angstrom": [[3.497, 2.172, 6.362], [4.709, 10.22, 8.689], [0.591, 2.062, 8.724], [7.388, 2.55, 9.459], [2.102, 1.363, 6.372], [1.678, 7.81, 5.264], [0.921, 2.238, 10.275], [3.306, 2.252, 14.883], [9.574, 1.588, 8.38], [8.628, 0.598, 10.646], [6.026, 3.38, 9.258], [10.625, 6.405, 11.936], [3.77, 6.028, 10.786], [1.025, 2.388, 5.707], [9.637, 4.157, 6.455], [4.038, 8.484, 5.916], [7.383, 0.137, 8.331], [5.687, 0.768, 6.522], [5.36, 8.364, 10.401], [3.083, 6.204, 12.268], [9.96, 6.051, 10.489], [10.448, 8.305, 8.997], [5.047, 5.188, 11.392], [5.342, 3.797, 10.661], [1.365, 6.654, 7.645], [8.922, 6.267, 8.076], [7.994, 7.781, 10.093], [2.594, 8.36, 9.787], [2.509, 8.99, 6.022], [9.413, 9.788, 12.712], [2.26, 10.498, 5.497], [7.02, 3.44, 14.119], [4.19, 7.248, 8.293], [8.236, 1.189, 9.199], [9.948, 6.637, 5.729], [6.011, 10.142, 7.663], [7.526, 5.428, 6.035], [4.175, 8.611, 9.322], [5.747, 3.474, 6.437], [6.079, 6.223, 15.904], [4.978, 2.168, 6.976], [9.747, 6.31, 13.266], [10.142, 1.777, 12.497], [4.911, 2.234, 8.62], [9.001, 5.64, 6.584], [6.847, 8.26, 12.556], [5.216, 6.1, 6.397], [1.629, 1.094, 7.921], [1.076, 1.586, 11.721], [0.963, 3.523, 8.084], [6.684, 7.667, 11.079], [9.317, 7.112, 9.4], [6.426, 1.961, 13.844], [3.593, 1.546, 13.451], [0.451, 9.378, 12.357], [3.32, 7.615, 13.015], [6.385, 6.066, 11.318], [2.398, 2.095, 12.47], [6.573, 4.87, 8.49], [2.074, 9.091, 7.575], [7.539, 1.135, 13.002], [4.273, 5.163, 12.915], [1.233, -0.027, 11.506], [3.633, 10.433, 13.491], [8.87, 0.768, 12.233], [6.244, 4.941, 6.883], [4.938, 7.596, 6.925], [1.471, 7.997, 8.57], [6.199, 8.6, 7.197], [1.042, 6.544, 6.046], [1.518, 5.007, 5.762], [0.704, 3.779, 6.482], [10.593, 9.32, 19.067], [5.465, 2.72, 18.967], [7.21, 6.511, 21.571], [10.71, 3.988, 21.382], [7.311, 3.627, 19.28], [8.959, 5.395, 21.864], [8.955, 9.275, 23.317], [8.934, 10.22, 19.732], [7.21, 3.986, 21.38], [9.001, 5.164, 19.736], [3.709, 6.51, 21.573], [7.318, 5.08, 17.847], [5.459, 5.396, 21.863], [1.958, 0.148, 21.849], [8.962, 6.836, 23.384], [9.383, 3.64, 15.726], [10.708, 1.267, 21.563], [3.237, 2.842, 17.42], [10.578, 7.36, 19.116], [9.012, 6.051, 16.094], [5.368, 5.225, 19.691], [5.457, 9.276, 23.321], [5.459, 6.835, 23.387], [2.011, 5.292, 19.658], [7.206, 9.239, 21.368], [5.457, 4.022, 23.333], [10.709, 6.513, 21.562], [5.457, 1.58, 23.378], [10.709, 9.242, 21.366], [7.21, 7.985, 22.954], [5.598, 6.331, 17.916], [5.508, 10.33, 19.833], [3.709, 9.236, 21.367], [7.14, 9.291, 19.202], [10.633, 3.625, 19.332], [1.989, 2.65, 19.557], [9.199, 0.6, 15.918], [1.958, 5.396, 21.862], [10.709, 7.983, 22.949], [1.96, 4.022, 23.334], [1.958, 1.579, 23.38], [5.185, 8.25, 18.296], [3.709, 7.985, 22.954], [3.708, 1.262, 21.562], [10.741, 5.061, 17.814], [3.444, 4.004, 15.812], [10.709, 2.729, 22.962], [7.208, 2.728, 22.96], [7.585, 2.625, 17.225], [2.005, 1.292, 18.021], [8.958, 4.021, 23.336], [8.973, 8.772, 17.633], [3.707, 3.986, 21.378], [6.835, 10.538, 17.606], [3.874, 0.364, 17.768], [5.457, 0.146, 21.848], [1.954, 6.834, 23.384], [7.208, 1.263, 21.566], [7.345, 4.395, 15.82], [3.682, 3.971, 19.193], [8.958, 1.58, 23.382], [3.828, 9.409, 19.184], [1.902, 10.424, 19.664], [3.304, 8.624, 15.563], [7.312, 7.308, 18.949], [1.957, 9.274, 23.32], [8.959, 6.541, 18.135], [8.958, 0.149, 21.848], [5.458, 3.599, 16.249], [8.954, 2.614, 19.56], [5.577, 1.681, 17.107], [3.709, 2.728, 22.958], [0.524, 7.966, 11.66], [5.669, 8.121, 14.453], [10.547, 4.953, 16.008], [1.135, 9.955, 17.311], [1.567, 5.675, 12.213], [0.953, 7.161, 16.565], [3.759, 5.359, 17.582], [5.061, 2.042, 12.956], [9.622, 7.961, 14.816], [8.084, 9.98, 16.513], [1.069, 9.191, 13.864], [1.662, 4.685, 15.434], [9.269, 2.14, 16.632], [2.54, 7.945, 18.418], [2.062, 8.508, 16.755], [7.566, 8.828, 15.339], [6.081, 1.132, 15.215], [1.476, 6.435, 18.319], [10.732, 2.223, 17.671], [2.787, 9.014, 13.946]]}, "run_times": ["melt and quench of 2 cells with the learned potential PET-MAD, 64 runs (164 atoms): 3,128 to 5,920 s each on 4 vCPUs (AMD EPYC).", "r²SCAN relaxation, 128 runs (164 atoms): 128 to 1,549 s each on 16 vCPUs (AMD EPYC, Intel Xeon).", "HSE06 single point, 4 runs (164 atoms): 584 to 747 s each on 16 vCPUs (Intel Xeon)."]}